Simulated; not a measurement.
{"material": "amorphous Zr₁O₁.₄₅N₀.₃₆ on InGaSb₂", "family": "amorphous insulators on silicon, germanium and other cubic channels", "design": {"channel": "InGaSb2", "host": "Zr", "guest": null, "share": 0.4, "nitrogen": 0.2}, "what": "one periodic stack of amorphous Zr₁O₁.₄₅N₀.₃₆ and InGaSb₂(001), with two interfaces", "formula": "Ga24In24Zr59N24O94Sb40", "method": "A stack is periodic, with two abrupt interfaces on InGaSb₂(001), and has no native oxide, interlayer, hydrogen or fixed charge. Both of the channel's faces end in Ga and In. The insulator has just enough extra anions to take the electrons of the faces' cut bonds. The channel is an unstrained, ordered cell of eight atoms, and not a random alloy. The insulator was melted and quenched between the faces by the learned potential PET-MAD, with every mass set to 25 u, under restraints that keep the channel whole, its back bonds free of anions, the anions apart and the film unpolarised. Then r²SCAN relaxed it for up to about eight steps at one k-point, with the channel's inner planes held, and lined up the two sides by the potentials at their atoms. The insulator's edges are medians over 6 cells of the glass alone, which PET-MAD quenched and r²SCAN relaxed. They are from PBE0 with 1/ε∞ of exact exchange, in one snapshot of PET-MAD's zero-point and 300 K vibrations. The channel's edges are HSE06's at r²SCAN's lattice, with the valence edge raised as spin–orbit coupling raises r²SCAN's. The code is our DFT code, but for the channel's lattice and spin–orbit shift and the glass's ε∞, which are VASP's.", "check_against_measurements": {"summary": "This method failed its check, against internal photoemission from one group on 12 channels and photoemission from seven groups on silicon. Between channels, a change in the insulator's conduction edge over the channel's valence edge was 0.68 eV off (root mean square), where 0.5 was allowed and predicting no change gives 0.70. A change of insulator was 0.69 eV off for electrons, against 0.64, and 0.87 for holes, against 0.92. Without silica, both were about twice as far off as predicting no change. Against internal photoemission, the conduction edges of insulators other than silica lay 0.5 eV too low on silicon, on average, and 0.5 eV too high on germanium. Barriers for holes were 0.7 eV too high on average, and Al₂O₃'s and HfO₂'s on silicon 0.9 to 2.3 eV too high. Nine of the alloy channels weren't compared, SiGe among them. The channel's gap, which the barrier for electrons subtracts, is unchecked, as are the density, the permittivity and the bonds.", "properties": {}}, "caveats": ["The potential feels no long-range field, and it sets where the ions near the interface end up, and so the interface's dipole. Melting eight pairs again in r²SCAN moved their mean barriers by up to 0.7 eV, and the standard errors leave that out.", "A stack has a gap if r²SCAN gives it over 0.3 eV at its one k-point. The others are averaged in, and the mean is unsound if they are the majority.", "By our own rule, a cell is partly crystallised if its cations' strongest Bragg peak is over half a perfect crystal's. Glassy ones have 0.15 to 0.4 of it, and some lie between.", "The hybrid's gaps of these glasses can miss those of real films by about 2 eV either way. Silica's is 9.9 eV against a measured 8.9 (Afanas'ev and Stesmans, 2000)."], "caution": "Some of these results are doubtful; see the notes after them.", "this_stack": {"electron_barrier_ev": 2.011, "hole_barrier_ev": 2.008, "r2scan_gap_at_one_k_point_ev": 0.898}, "mean_of_all_stacks": {"electron_barrier_ev": 2.057, "hole_barrier_ev": 1.962, "percent_with_a_gap": 100.0}, "partly_crystallised": false, "strongest_bragg_peak_of_the_cations": 0.171, "mean_atom_of_the_channel_faces": {"bonds_to_insulator_anions": 1.938, "bonds_to_insulator_cations": 0.188, "bonds_along_the_face": 0.0, "share_with_under_four_bonds": 0.062}, "largest_force_left_ev_angstrom": 0.065, "quench_ps": 13.8, "structure_from_learned_potential": {"lattice_angstrom": [[12.697, 0.0, 0.0], [0.0, 12.697, 0.0], [0.0, 0.0, 33.627]], "sites_fractional": [["Ga", 0.9838, 0.9976, 0.4639], ["In", 0.2902, 0.3149, 0.4815], ["Ga", 0.0313, 0.5602, 0.4815], ["In", 0.2287, 0.7492, 0.4606], ["Ga", 0.5048, 0.0332, 0.4812], ["In", 0.6907, 0.2177, 0.4806], ["Ga", 0.4653, 0.5329, 0.4776], ["In", 0.7925, 0.8012, 0.4682], ["Sb", 0.1123, 0.3844, 0.4344], ["Sb", 0.3812, 0.1457, 0.4323], ["Sb", 0.1075, 0.8847, 0.4172], ["Sb", 0.3827, 0.6391, 0.4186], ["Sb", 0.6045, 0.386, 0.4332], ["Sb", 0.8669, 0.1419, 0.4285], ["Sb", 0.6141, 0.8911, 0.4282], ["Sb", 0.8882, 0.6316, 0.4289], ["Ga", 0.0048, 0.2559, 0.3819], ["In", 0.2587, 0.0111, 0.3791], ["Ga", 0.998, 0.747, 0.3759], ["In", 0.2444, 0.4956, 0.3801], ["Ga", 0.505, 0.2573, 0.3804], ["In", 0.7515, 0.0056, 0.3784], ["Ga", 0.5111, 0.759, 0.3773], ["In", 0.7472, 0.4956, 0.3816], ["Sb", 0.1164, 0.125, 0.3304], ["Sb", 0.3836, 0.375, 0.3304], ["Sb", 0.1164, 0.625, 0.3304], ["Sb", 0.3836, 0.875, 0.3304], ["Sb", 0.6164, 0.125, 0.3304], ["Sb", 0.8836, 0.375, 0.3304], ["Sb", 0.6164, 0.625, 0.3304], ["Sb", 0.8836, 0.875, 0.3304], ["Ga", 0.0, 0.0, 0.2832], ["In", 0.25, 0.25, 0.2832], ["Ga", 0.0, 0.5, 0.2832], ["In", 0.25, 0.75, 0.2832], ["Ga", 0.5, 0.0, 0.2832], ["In", 0.75, 0.25, 0.2832], ["Ga", 0.5, 0.5, 0.2832], ["In", 0.75, 0.75, 0.2832], ["Sb", 0.1164, 0.375, 0.236], ["Sb", 0.3836, 0.125, 0.236], ["Sb", 0.1164, 0.875, 0.236], ["Sb", 0.3836, 0.625, 0.236], ["Sb", 0.6164, 0.375, 0.236], ["Sb", 0.8836, 0.125, 0.236], ["Sb", 0.6164, 0.875, 0.236], ["Sb", 0.8836, 0.625, 0.236], ["Ga", 0.0, 0.25, 0.1888], ["In", 0.25, 0.0, 0.1888], ["Ga", 0.0, 0.75, 0.1888], ["In", 0.25, 0.5, 0.1888], ["Ga", 0.5, 0.25, 0.1888], ["In", 0.75, 0.0, 0.1888], ["Ga", 0.5, 0.75, 0.1888], ["In", 0.75, 0.5, 0.1888], ["Sb", 0.1164, 0.125, 0.1416], ["Sb", 0.3836, 0.375, 0.1416], ["Sb", 0.1164, 0.625, 0.1416], ["Sb", 0.3836, 0.875, 0.1416], ["Sb", 0.6164, 0.125, 0.1416], ["Sb", 0.8836, 0.375, 0.1416], ["Sb", 0.6164, 0.625, 0.1416], ["Sb", 0.8836, 0.875, 0.1416], ["Ga", 0.0028, 0.0006, 0.0968], ["In", 0.2485, 0.253, 0.0924], ["Ga", 0.9874, 0.5128, 0.0963], ["In", 0.2543, 0.7465, 0.0964], ["Ga", 0.5006, 0.9991, 0.0935], ["In", 0.7495, 0.2507, 0.0952], ["Ga", 0.5028, 0.4951, 0.0955], ["In", 0.7465, 0.7484, 0.0923], ["Sb", 0.1071, 0.3927, 0.0527], ["Sb", 0.3779, 0.1152, 0.0443], ["Sb", 0.1209, 0.8744, 0.0526], ["Sb", 0.3759, 0.6125, 0.049], ["Sb", 0.6302, 0.3851, 0.0458], ["Sb", 0.8926, 0.1291, 0.0525], ["Sb", 0.6162, 0.8759, 0.0429], ["Sb", 0.8715, 0.6184, 0.0429], ["Ga", 0.0001, 0.2656, 0.0063], ["In", 0.2649, 0.958, 0.9981], ["Ga", 0.9863, 0.7704, 0.0063], ["In", 0.1871, 0.5558, 0.0058], ["Ga", 0.5356, 0.2234, 0.0146], ["In", 0.7982, 0.9722, 0.0078], ["Ga", 0.4751, 0.7498, 0.0053], ["In", 0.7971, 0.4456, 0.989], ["O", 0.9052, 0.7631, 0.5806], ["O", 0.8022, 0.0589, 0.6881], ["Zr", 0.3693, 0.7701, 0.9245], ["O", 0.2393, 0.6419, 0.7901], ["O", 0.041, 0.2937, 0.726], ["N", 0.982, 0.134, 0.6499], ["O", 0.3572, 0.823, 0.9851], ["N", 0.9056, 0.3302, 0.9702], ["O", 0.0763, 0.0694, 0.496], ["O", 0.3203, 0.6351, 0.5673], ["O", 0.0783, 0.2074, 0.5866], ["N", 0.8759, 0.3702, 0.5692], ["O", 0.7953, 0.0619, 0.9536], ["Zr", 0.2224, 0.8629, 0.6188], ["Zr", 0.5178, 0.5214, 0.7292], ["O", 0.4985, 0.6259, 0.8177], ["O", 0.8286, 0.8759, 0.9021], ["O", 0.909, 0.904, 0.4983], ["O", 0.4207, 0.9948, 0.6455], ["O", 0.9763, 0.3818, 0.6375], ["O", 0.0208, 0.7727, 0.8097], ["Zr", 0.7345, 0.3521, 0.7634], ["O", 0.3735, 0.2089, 0.6976], ["Zr", 0.6404, 0.9388, 0.5454], ["Zr", 0.3551, 0.7113, 0.8207], ["O", 0.7223, 0.2715, 0.8236], ["N", 0.3027, 0.3966, 0.8626], ["O", 0.4075, 0.8168, 0.7777], ["Zr", 0.2097, 0.3199, 0.5852], ["N", 0.3824, 0.9173, 0.9046], ["O", 0.1321, 0.4505, 0.581], ["Zr", 0.5434, 0.1671, 0.801], ["Zr", 0.9757, 0.4876, 0.5845], ["O", 0.0389, 0.9941, 0.5764], ["O", 0.9807, 0.0216, 0.728], ["Zr", 0.5688, 0.5571, 0.9215], ["Zr", 0.4171, 0.5106, 0.5594], ["O", 0.6126, 0.2374, 0.7554], ["Zr", 0.3328, 0.9569, 0.7879], ["O", 0.913, 0.5078, 0.7155], ["Zr", 0.69, 0.085, 0.7332], ["O", 0.3727, 0.6717, 0.8787], ["Zr", 0.1045, 0.6572, 0.9187], ["O", 0.3708, 0.8563, 0.591], ["Zr", 0.1325, 0.9524, 0.7257], ["Zr", 0.6461, 0.6682, 0.5509], ["O", 0.5253, 0.1558, 0.8919], ["O", 0.6225, 0.6196, 0.7], ["N", 0.7334, 0.1921, 0.6134], ["Zr", 0.1968, 0.4114, 0.9059], ["Zr", 0.5082, 0.4576, 0.8178], ["N", 0.1623, 0.6166, 0.487], ["O", 0.6498, 0.8781, 0.6536], ["O", 0.2067, 0.7767, 0.9156], ["O", 0.5068, 0.8292, 0.7001], ["O", 0.1537, 0.1227, 0.7029], ["N", 0.6987, 0.6668, 0.6119], ["Zr", 0.1338, 0.0968, 0.547], ["O", 0.7655, 0.7768, 0.8392], ["Zr", 0.9152, 0.9054, 0.5602], ["O", 0.2786, 0.3983, 0.6979], ["O", 0.6245, 0.9755, 0.9137], ["Zr", 0.9051, 0.2466, 0.615], ["O", 0.8139, 0.1791, 0.754], ["Zr", 0.6814, 0.1396, 0.9236], ["N", 0.3915, 0.6209, 0.7222], ["O", 0.5647, 0.5018, 0.5839], ["O", 0.2039, 0.0081, 0.9431], ["O", 0.6044, 0.1744, 0.9725], ["Zr", 0.0102, 0.4463, 0.755], ["O", 0.6919, 0.5212, 0.9499], ["O", 0.7375, 0.5469, 0.5347], ["O", 0.2294, 0.2351, 0.5347], ["N", 0.7781, 0.9746, 0.5744], ["O", 0.8999, 0.5733, 0.6303], ["O", 0.1455, 0.9512, 0.6609], ["O", 0.2364, 0.246, 0.6388], ["Zr", 0.8777, 0.9053, 0.7034], ["N", 0.1705, 0.9903, 0.7848], ["O", 0.4828, 0.4185, 0.9209], ["O", 0.9844, 0.1605, 0.8147], ["O", 0.3169, 0.8012, 0.6606], ["O", 0.7935, 0.5551, 0.8396], ["Zr", 0.3049, 0.3455, 0.8053], ["O", 0.677, 0.0647, 0.8027], ["Zr", 0.9308, 0.9782, 0.9305], ["Zr", 0.3876, 0.3333, 0.6559], ["O", 0.7128, 0.3878, 0.7062], ["Zr", 0.5899, 0.183, 0.5735], ["Zr", 0.6585, 0.7797, 0.7139], ["O", 0.9684, 0.6825, 0.8859], ["O", 0.2402, 0.0315, 0.5911], ["O", 0.0976, 0.5255, 0.8824], ["O", 0.824, 0.1351, 0.88], ["Zr", 0.1333, 0.1071, 0.6413], ["Zr", 0.5976, 0.5691, 0.6395], ["O", 0.085, 0.3002, 0.9069], ["Zr", 0.0921, 0.7105, 0.7625], ["N", 0.3967, 0.4515, 0.7724], ["N", 0.9292, 0.8891, 0.9813], ["O", 0.1941, 0.0911, 0.8692], ["Zr", 0.6646, 0.2751, 0.6597], ["O", 0.4316, 0.1691, 0.5676], ["N", 0.4989, 0.6344, 0.5213], ["Zr", 0.2041, 0.2645, 0.7242], ["O", 0.015, 0.5599, 0.7982], ["Zr", 0.1731, 0.6669, 0.5452], ["O", 0.0004, 0.1253, 0.9278], ["N", 0.5783, 0.0237, 0.5941], ["N", 0.7322, 0.92, 0.7396], ["Zr", 0.4405, 0.068, 0.6983], ["N", 0.2555, 0.7952, 0.5212], ["Zr", 0.7101, 0.8959, 0.7995], ["O", 0.6124, 0.4935, 0.8659], ["Zr", 0.6829, 0.8367, 0.8902], ["Zr", 0.361, 0.7772, 0.7171], ["Zr", 0.9419, 0.168, 0.7068], ["O", 0.1246, 0.2057, 0.9874], ["O", 0.5279, 0.2719, 0.6283], ["N", 0.6183, 0.0895, 0.513], ["O", 0.496, 0.6852, 0.954], ["Zr", 0.8336, 0.1288, 0.8209], ["O", 0.7334, 0.294, 0.911], ["O", 0.5579, 0.8063, 0.5735], ["O", 0.4291, 0.0511, 0.8236], ["N", 0.3872, 0.4312, 0.509], ["N", 0.902, 0.3975, 0.8754], ["O", 0.2085, 0.8057, 0.7393], ["O", 0.6539, 0.3003, 0.5378], ["O", 0.4993, 0.4397, 0.6781], ["O", 0.3487, 0.4002, 0.602], ["O", 0.6583, 0.7435, 0.7754], ["O", 0.2901, 0.2689, 0.9262], ["O", 0.3263, 0.9744, 0.7262], ["O", 0.7126, 0.4292, 0.6315], ["Zr", 0.4112, 0.0231, 0.5823], ["Zr", 0.9367, 0.8329, 0.8526], ["Zr", 0.7266, 0.0127, 0.6306], ["O", 0.4844, 0.6751, 0.6347], ["Zr", 0.8352, 0.7254, 0.6311], ["N", 0.2438, 0.209, 0.7805], ["O", 0.8073, 0.7518, 0.6937], ["Zr", 0.9169, 0.2686, 0.9136], ["O", 0.2114, 0.5382, 0.9446], ["O", 0.0134, 0.825, 0.726], ["Zr", 0.4031, 0.7716, 0.5394], ["N", 0.6309, 0.4791, 0.7813], ["O", 0.0062, 0.5814, 0.5375], ["O", 0.7138, 0.7943, 0.5233], ["O", 0.5915, 0.8933, 0.8445], ["O", 0.5184, 0.0576, 0.7516], ["O", 0.2808, 0.8566, 0.8362], ["N", 0.0384, 0.9148, 0.8868], ["Zr", 0.4976, 0.8308, 0.6346], ["Zr", 0.7478, 0.3912, 0.8628], ["O", 0.1139, 0.578, 0.7289], ["O", 0.0705, 0.6696, 0.9772], ["O", 0.1348, 0.756, 0.596], ["O", 0.6048, 0.1261, 0.6832], ["O", 0.8414, 0.2763, 0.6729], ["Zr", 0.1581, 0.1644, 0.9333], ["Zr", 0.7232, 0.4191, 0.5668], ["Zr", 0.4923, 0.9989, 0.8772], ["Zr", 0.136, 0.1217, 0.8135], ["Zr", 0.2668, 0.5263, 0.7395], ["Zr", 0.9522, 0.5411, 0.8516], ["O", 0.1781, 0.4053, 0.7692], ["O", 0.6273, 0.6888, 0.8872], ["O", 0.8806, 0.3879, 0.7817], ["O", 0.456, 0.9455, 0.5259], ["Zr", 0.8538, 0.4466, 0.6687], ["O", 0.8666, 0.8965, 0.6441], ["Zr", 0.4224, 0.2988, 0.8921], ["N", 0.4664, 0.2941, 0.8289], ["Zr", 0.2011, 0.9326, 0.8856], ["Zr", 0.6648, 0.6409, 0.8253], ["O", 0.8504, 0.959, 0.8203]]}, "structure_after_r2scan": {"lattice_angstrom": [[12.697, 0.0, 0.0], [0.0, 12.697, 0.0], [0.0, 0.0, 33.627]], "sites_fractional": [["Ga", 0.9839, 0.9913, 0.4627], ["In", 0.2875, 0.3079, 0.4792], ["Ga", 0.0278, 0.556, 0.4777], ["In", 0.226, 0.7426, 0.4592], ["Ga", 0.504, 0.0225, 0.478], ["In", 0.69, 0.2078, 0.4769], ["Ga", 0.4662, 0.5238, 0.4741], ["In", 0.7928, 0.7999, 0.4656], ["Sb", 0.1095, 0.3806, 0.4334], ["Sb", 0.3807, 0.1411, 0.4312], ["Sb", 0.1068, 0.8799, 0.416], ["Sb", 0.3823, 0.637, 0.4171], ["Sb", 0.6039, 0.3798, 0.4315], ["Sb", 0.8691, 0.139, 0.4284], ["Sb", 0.6129, 0.8861, 0.4258], ["Sb", 0.8857, 0.631, 0.4264], ["Ga", 0.0047, 0.2544, 0.381], ["In", 0.2567, 0.0096, 0.3789], ["Ga", 0.9964, 0.7456, 0.3745], ["In", 0.2425, 0.4938, 0.3799], ["Ga", 0.5024, 0.2543, 0.3792], ["In", 0.7514, 0.0059, 0.3781], ["Ga", 0.5094, 0.7565, 0.3759], ["In", 0.7454, 0.4938, 0.3811], ["Sb", 0.1164, 0.125, 0.3304], ["Sb", 0.3836, 0.375, 0.3304], ["Sb", 0.1164, 0.625, 0.3304], ["Sb", 0.3836, 0.875, 0.3304], ["Sb", 0.6164, 0.125, 0.3304], ["Sb", 0.8836, 0.375, 0.3304], ["Sb", 0.6164, 0.625, 0.3304], ["Sb", 0.8836, 0.875, 0.3304], ["Ga", 0.0, 0.0, 0.2832], ["In", 0.25, 0.25, 0.2832], ["Ga", 0.0, 0.5, 0.2832], ["In", 0.25, 0.75, 0.2832], ["Ga", 0.5, 0.0, 0.2832], ["In", 0.75, 0.25, 0.2832], ["Ga", 0.5, 0.5, 0.2832], ["In", 0.75, 0.75, 0.2832], ["Sb", 0.1164, 0.375, 0.236], ["Sb", 0.3836, 0.125, 0.236], ["Sb", 0.1164, 0.875, 0.236], ["Sb", 0.3836, 0.625, 0.236], ["Sb", 0.6164, 0.375, 0.236], ["Sb", 0.8836, 0.125, 0.236], ["Sb", 0.6164, 0.875, 0.236], ["Sb", 0.8836, 0.625, 0.236], ["Ga", 0.0, 0.25, 0.1888], ["In", 0.25, 0.0, 0.1888], ["Ga", 0.0, 0.75, 0.1888], ["In", 0.25, 0.5, 0.1888], ["Ga", 0.5, 0.25, 0.1888], ["In", 0.75, 0.0, 0.1888], ["Ga", 0.5, 0.75, 0.1888], ["In", 0.75, 0.5, 0.1888], ["Sb", 0.1164, 0.125, 0.1416], ["Sb", 0.3836, 0.375, 0.1416], ["Sb", 0.1164, 0.625, 0.1416], ["Sb", 0.3836, 0.875, 0.1416], ["Sb", 0.6164, 0.125, 0.1416], ["Sb", 0.8836, 0.375, 0.1416], ["Sb", 0.6164, 0.625, 0.1416], ["Sb", 0.8836, 0.875, 0.1416], ["Ga", 0.0046, 0.999, 0.0957], ["In", 0.2528, 0.2487, 0.0915], ["Ga", 0.9912, 0.5088, 0.0951], ["In", 0.2548, 0.7461, 0.0957], ["Ga", 0.5029, 0.996, 0.0923], ["In", 0.7523, 0.2469, 0.0945], ["Ga", 0.5042, 0.4929, 0.0943], ["In", 0.748, 0.7447, 0.0912], ["Sb", 0.1097, 0.3866, 0.0504], ["Sb", 0.3798, 0.1089, 0.0414], ["Sb", 0.1207, 0.8708, 0.0497], ["Sb", 0.3745, 0.6087, 0.0475], ["Sb", 0.631, 0.378, 0.0432], ["Sb", 0.8929, 0.1235, 0.0497], ["Sb", 0.6177, 0.8698, 0.0401], ["Sb", 0.8726, 0.6114, 0.0409], ["Ga", 0.0025, 0.259, 0.0034], ["In", 0.2687, 0.9495, 0.9949], ["Ga", 0.9873, 0.7629, 0.0037], ["In", 0.1894, 0.5496, 0.0027], ["Ga", 0.538, 0.2163, 0.01], ["In", 0.8007, 0.964, 0.0045], ["Ga", 0.4761, 0.7409, 0.0021], ["In", 0.7959, 0.436, 0.9861], ["O", 0.8998, 0.7506, 0.5754], ["O", 0.8004, 0.0465, 0.6837], ["Zr", 0.37, 0.7562, 0.9211], ["O", 0.2391, 0.6299, 0.7856], ["O", 0.042, 0.2806, 0.7205], ["N", 0.9806, 0.1229, 0.6454], ["O", 0.3596, 0.8145, 0.9811], ["N", 0.9075, 0.3226, 0.967], ["O", 0.082, 0.0628, 0.4921], ["O", 0.3189, 0.6214, 0.5634], ["O", 0.0722, 0.2019, 0.5822], ["N", 0.876, 0.3623, 0.5647], ["O", 0.7957, 0.052, 0.95], ["Zr", 0.2209, 0.8499, 0.6144], ["Zr", 0.5168, 0.5095, 0.725], ["O", 0.5003, 0.6141, 0.8123], ["O", 0.8305, 0.8674, 0.8974], ["O", 0.9084, 0.8985, 0.4967], ["O", 0.422, 0.9818, 0.6416], ["O", 0.9806, 0.3734, 0.6318], ["O", 0.0148, 0.7553, 0.8049], ["Zr", 0.735, 0.3381, 0.7595], ["O", 0.3722, 0.1952, 0.6913], ["Zr", 0.6398, 0.928, 0.5414], ["Zr", 0.3562, 0.6973, 0.8164], ["O", 0.73, 0.2627, 0.8201], ["N", 0.3011, 0.3802, 0.8582], ["O", 0.4063, 0.8034, 0.7733], ["Zr", 0.1987, 0.3182, 0.5828], ["N", 0.3841, 0.9018, 0.8997], ["O", 0.1328, 0.4564, 0.5747], ["Zr", 0.5421, 0.1521, 0.7987], ["Zr", 0.9723, 0.4821, 0.5803], ["O", 0.0388, 0.9902, 0.5728], ["O", 0.98, 0.0092, 0.7226], ["Zr", 0.5692, 0.5461, 0.9173], ["Zr", 0.4162, 0.4973, 0.556], ["O", 0.6127, 0.2231, 0.7531], ["Zr", 0.331, 0.9428, 0.784], ["O", 0.916, 0.4959, 0.7101], ["Zr", 0.688, 0.0733, 0.7295], ["O", 0.3768, 0.6595, 0.8746], ["Zr", 0.103, 0.6467, 0.9158], ["O", 0.3702, 0.8455, 0.5873], ["Zr", 0.1309, 0.94, 0.721], ["Zr", 0.6452, 0.6576, 0.5469], ["O", 0.5333, 0.1434, 0.8825], ["O", 0.6211, 0.607, 0.695], ["N", 0.7337, 0.1807, 0.6086], ["Zr", 0.1976, 0.4012, 0.9026], ["Zr", 0.5099, 0.4447, 0.8131], ["N", 0.1613, 0.6059, 0.4835], ["O", 0.6492, 0.8667, 0.6488], ["O", 0.2081, 0.7633, 0.9118], ["O", 0.5064, 0.8127, 0.6952], ["O", 0.1535, 0.1093, 0.6979], ["N", 0.697, 0.6533, 0.6077], ["Zr", 0.1355, 0.0914, 0.5435], ["O", 0.7665, 0.7641, 0.8357], ["Zr", 0.9159, 0.8967, 0.5594], ["O", 0.2793, 0.3858, 0.6931], ["O", 0.6251, 0.9619, 0.91], ["Zr", 0.9089, 0.2373, 0.6097], ["O", 0.8136, 0.1668, 0.7489], ["Zr", 0.683, 0.127, 0.9191], ["N", 0.3896, 0.6083, 0.7167], ["O", 0.5639, 0.487, 0.5795], ["O", 0.2067, 0.9974, 0.9394], ["O", 0.5996, 0.1687, 0.9659], ["Zr", 0.0113, 0.4326, 0.7498], ["O", 0.6943, 0.505, 0.9435], ["O", 0.7347, 0.5355, 0.5299], ["O", 0.2257, 0.2342, 0.5328], ["N", 0.7764, 0.9641, 0.5702], ["O", 0.8968, 0.5632, 0.6263], ["O", 0.1442, 0.9384, 0.656], ["O", 0.2307, 0.2373, 0.6344], ["Zr", 0.8776, 0.8936, 0.6985], ["N", 0.1691, 0.9788, 0.7798], ["O", 0.4819, 0.4079, 0.9147], ["O", 0.9851, 0.1465, 0.8092], ["O", 0.3152, 0.7876, 0.6561], ["O", 0.7957, 0.5415, 0.8345], ["Zr", 0.3054, 0.333, 0.8006], ["O", 0.679, 0.0518, 0.7987], ["Zr", 0.9328, 0.9675, 0.9262], ["Zr", 0.3869, 0.3211, 0.651], ["O", 0.7146, 0.3719, 0.7019], ["Zr", 0.5896, 0.172, 0.5691], ["Zr", 0.6587, 0.7673, 0.7101], ["O", 0.9684, 0.6703, 0.882], ["O", 0.2402, 0.021, 0.5868], ["O", 0.1003, 0.5152, 0.8784], ["O", 0.8236, 0.119, 0.8755], ["Zr", 0.1319, 0.095, 0.6369], ["Zr", 0.5949, 0.5557, 0.6354], ["O", 0.087, 0.2898, 0.903], ["Zr", 0.0916, 0.6971, 0.7581], ["N", 0.3971, 0.4408, 0.7679], ["N", 0.9293, 0.879, 0.977], ["O", 0.1961, 0.0761, 0.8648], ["Zr", 0.6654, 0.2624, 0.6549], ["O", 0.4326, 0.1553, 0.5611], ["N", 0.4985, 0.6239, 0.5173], ["Zr", 0.2049, 0.2514, 0.7194], ["O", 0.018, 0.5434, 0.7938], ["Zr", 0.1692, 0.6491, 0.543], ["O", 0.0014, 0.1152, 0.923], ["N", 0.5779, 0.0139, 0.59], ["N", 0.7315, 0.908, 0.7351], ["Zr", 0.4399, 0.0551, 0.6942], ["N", 0.252, 0.7829, 0.5198], ["Zr", 0.713, 0.8835, 0.7955], ["O", 0.6138, 0.4831, 0.8609], ["Zr", 0.6854, 0.8236, 0.8871], ["Zr", 0.3592, 0.765, 0.7127], ["Zr", 0.9398, 0.1566, 0.7025], ["O", 0.1237, 0.1963, 0.9833], ["O", 0.5282, 0.2611, 0.6232], ["N", 0.6192, 0.0784, 0.5084], ["O", 0.4976, 0.6725, 0.951], ["Zr", 0.8344, 0.1168, 0.8169], ["O", 0.7413, 0.2807, 0.9074], ["O", 0.5566, 0.7959, 0.5691], ["O", 0.4293, 0.0354, 0.8193], ["N", 0.3862, 0.4231, 0.5046], ["N", 0.9049, 0.3871, 0.8717], ["O", 0.2071, 0.7937, 0.735], ["O", 0.6562, 0.2893, 0.533], ["O", 0.4982, 0.4278, 0.6735], ["O", 0.3436, 0.389, 0.5975], ["O", 0.6617, 0.7307, 0.7711], ["O", 0.2919, 0.2559, 0.9223], ["O", 0.3269, 0.9598, 0.722], ["O", 0.7121, 0.4178, 0.6273], ["Zr", 0.4109, 0.0114, 0.5783], ["Zr", 0.9369, 0.8205, 0.8484], ["Zr", 0.7248, 0.0028, 0.6267], ["O", 0.4824, 0.6609, 0.6278], ["Zr", 0.8325, 0.7146, 0.6266], ["N", 0.2459, 0.1953, 0.7757], ["O", 0.806, 0.7415, 0.6889], ["Zr", 0.9181, 0.2591, 0.911], ["O", 0.2115, 0.5289, 0.9414], ["O", 0.0124, 0.8126, 0.7212], ["Zr", 0.3999, 0.7571, 0.5364], ["N", 0.6306, 0.4656, 0.776], ["O", 0.9998, 0.5749, 0.5326], ["O", 0.7097, 0.7836, 0.5184], ["O", 0.594, 0.8793, 0.8409], ["O", 0.5189, 0.0455, 0.7473], ["O", 0.2793, 0.8432, 0.8316], ["N", 0.0401, 0.9016, 0.8828], ["Zr", 0.497, 0.8174, 0.6305], ["Zr", 0.7497, 0.3812, 0.8603], ["O", 0.115, 0.5663, 0.7241], ["O", 0.0718, 0.6613, 0.9745], ["O", 0.1301, 0.7443, 0.5919], ["O", 0.6043, 0.114, 0.6787], ["O", 0.844, 0.2662, 0.6669], ["Zr", 0.1597, 0.1538, 0.9298], ["Zr", 0.7222, 0.409, 0.5625], ["Zr", 0.4951, 0.9839, 0.8729], ["Zr", 0.1373, 0.1093, 0.8095], ["Zr", 0.2661, 0.5137, 0.7346], ["Zr", 0.9546, 0.5307, 0.8473], ["O", 0.179, 0.3909, 0.7639], ["O", 0.6288, 0.6757, 0.883], ["O", 0.8823, 0.3732, 0.7754], ["O", 0.4543, 0.9356, 0.5217], ["Zr", 0.854, 0.4342, 0.6641], ["O", 0.869, 0.8857, 0.6387], ["Zr", 0.4219, 0.2859, 0.8876], ["N", 0.4651, 0.2824, 0.824], ["Zr", 0.2038, 0.9198, 0.8824], ["Zr", 0.6661, 0.6288, 0.8216], ["O", 0.853, 0.9458, 0.8151]]}, "definitions": "The barrier for holes is the channel's valence edge less the insulator's, and that for electrons is the insulator's conduction edge less the channel's. By our own rule, the glass's valence edge passes over one filled level for every 20 anions, which in oxides usually puts it 0.2 to 0.7 eV under the highest, and with nitrogen can put it further. Its conduction edge passes over up to as many empty levels that are spread over fewer than ten atoms.", "notes_on_the_results": {"caveats": ["The channel has next to no gap in this calculation, and any that the real one has would lower the barrier for electrons."]}, "run_times": ["r²SCAN and HSE06 on the channel's crystal in our DFT code (8 atoms): 296 s on 16 vCPUs (Intel Xeon).", "melt, quench and vibrations of the glass with PET-MAD, 6 runs (101 atoms): 2,112 to 2,162 s each on 4 vCPUs (AMD EPYC).", "r²SCAN relaxation of the glass in our DFT code, 6 runs (101 atoms): 88 to 740 s each on 16 vCPUs (AMD EPYC).", "levels of the glass in our DFT code, once with HSE06 and twice with dielectric-dependent PBE0, 6 runs (101 atoms): 194 to 850 s each on 16 vCPUs (AMD EPYC, Intel Xeon).", "melt and quench of the insulator on the channel with PET-MAD, 10 runs (265 atoms): 562 to 1,323 s each on 16 vCPUs (AMD EPYC, Intel Xeon).", "r²SCAN relaxation of the stack in our DFT code, 10 runs (265 atoms): 295 to 1,290 s each on 16 vCPUs (AMD EPYC, Intel Xeon)."]}